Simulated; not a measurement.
{"material": "amorphous Hf₅₇Ta₃₇Zr₆ oxide", "nominal_atomic_percent": {"Hf": 17.9, "O": 68.6, "Ta": 11.62, "Zr": 1.88}, "how_its_cells_were_made": "The learned potential PET-MAD-S 1.6 cooled 6 melts of about 102 atoms (starting temperature 4400 to 4500 K) at 97 to 99 K/ps, with its pressure corrected to DFT's, to 45% of their starting temperature, and then to 300 K in a few ps. VASP, in r²SCAN+rVV10 without spin, then relaxed each glass's atoms and volume at 0 K. Springs kept the hot anions from pairing. So fast a quench leaves more disorder than a real glass has, and the composition may really crystallise or unmix.", "cells": 6, "density": {"method": "The volume that VASP's r²SCAN+rVV10 gave after the learned potential's quench.", "known_error": "It was 4% from the measured density (root mean square) in 45 oxide glasses and dense films.", "g_per_cm3": 8.43}, "thermal_conductivity": {"method": "Calculated by the harmonic theory of Allen and Feldman, in r²SCAN+rVV10 without spin, by our plane-wave PAW DFT code. That relaxed each cell's atoms again at its volume, to 0.003 eV/Å, and found its force constants by perturbation theory, at 500 eV and Γ. They were interpolated to 4×4×4 wavevectors, with the long-ranged forces of the Born charges. A mode's diffusivity sums its couplings to the others by the heat flux, and we gave that sum's delta function a Gaussian's standard deviation of 1.1 meV, which is four spacings of the lower half of the modes. The modes have Bose–Einstein statistics, and the structure is frozen at every temperature. Anharmonicity, the long free paths of sound waves, any electrons' heat and a film's interfaces are left out.", "known_error": "It usually reads low, and it failed its check on films. For about 55 bulk oxide glasses at room temperature, it gave a median 0.8 of the measured value, and 0.65 to 1.1 for eight in ten. About a quarter of those were measured as diffusivities, which we multiplied by our own heat capacities. For 19 oxide and nitride films the median was 0.8 too, but that range was 0.5 to 1.6, and it predicted the changes between one laboratory's films no better than assuming none. In–Zn and In–Ga–Zn oxides read 0.45 to 0.75, and no oxide of Hf or Zr could be checked. Other temperatures are nearly unchecked, and the cold values can be much lower still, as Si₃N₄'s was at 100 K.", "numerical_tests": "In tests on three to fourteen oxide cells each, other k-points, a higher cutoff or HSE06 moved the value at 300 K by under 2%. Twice the atoms moved Al₂O₃'s by 2%, and SiO₂'s by −1 ± 8%. VASP's force constants, with our own sum, agreed within 3% in two cells.", "cautions": ["Some of these results are doubtful; see the notes after them."], "at_300_k_w_per_m_k": 0.761, "its_standard_error_over_the_cells": 0.02, "by_cell_at_300_k_w_per_m_k": {"1": 0.766, "2": 0.779, "3": 0.68, "4": 0.725, "5": 0.831, "6": 0.788}, "thermal_diffusivity_at_300_k_mm2_per_s": 0.318, "by_temperature_w_per_m_k": {"100 K": 0.379, "150 K": 0.517, "200 K": 0.624, "250 K": 0.703, "300 K": 0.761, "400 K": 0.836, "500 K": 0.879, "600 K": 0.905}, "notes_on_the_results": {"cautions": ["In cells 1 and 2, some interpolated modes away from Γ are imaginary, and are left out."]}}, "minimum_thermal_conductivity": {"method": "Cahill and Pohl's formula, for comparison, with the speeds of sound from Voigt's averages of VASP's r²SCAN+rVV10 elastic constants. For those a learned potential proposed how the ions follow a strain.", "known_error": "For about 75 oxides and nitrides, the value at 300 K was a median 1.0 times the measured one, and 0.7 to 1.6 for eight in ten. Such cells' Young's moduli average about a fifth under the measured ones, so the speeds are probably a tenth low.", "longitudinal_and_transverse_speeds_km_per_s": [4.38, 2.27], "at_300_k_w_per_m_k": 0.83, "at_high_temperature_w_per_m_k": 0.9}, "thermodynamics": {"method": "Our harmonic sums over the same r²SCAN+rVV10 modes of our DFT code, at constant volume.", "known_error": "They weren't checked against measurements. They leave out anharmonicity, expansion, the glass transition and the configurational entropy.", "heat_capacity_j_per_g_k": {"100 K": 0.122, "150 K": 0.179, "200 K": 0.224, "250 K": 0.258, "300 K": 0.284, "400 K": 0.317, "500 K": 0.336, "600 K": 0.348}, "vibrational_entropy_at_300_k_j_per_k_and_mole_of_atoms": 20.3, "zero_point_energy_mev_per_atom": 69.5}, "vibrations": {"method": "Our sums over the same harmonic r²SCAN+rVV10 modes and Allen–Feldman diffusivities of our DFT code, with the cells pooled. A participation ratio is 1 where all atoms share a mode's energy equally.", "known_error": "They weren't checked against measurements. In four cells of various glasses, VASP's wavenumbers agreed within about 5 cm⁻¹ (root mean square). So small a cell describes the lowest band poorly, and overstates a localised mode's participation ratio.", "columns": ["per cent of the modes", "their mean diffusivity in mm²/s", "per cent of the conductivity at 300 K", "their mean participation ratio at Γ", "per cent of the infrared intensity at Γ, by the Born charges of every cell"], "by_wavenumber_per_cm": {"0 to 100": [10.6, 0.509, 22.4, 0.25, 0.8], "100 to 200": [18.8, 0.334, 25.3, 0.31, 4.5], "200 to 300": [15.3, 0.253, 14.4, 0.36, 12.7], "300 to 400": [13.1, 0.288, 12.6, 0.34, 23.2], "400 to 500": [12.9, 0.27, 10.1, 0.29, 18.4], "500 to 600": [10.3, 0.261, 6.5, 0.25, 16.4], "600 to 700": [8.4, 0.294, 4.9, 0.24, 13.0], "700 to 800": [5.3, 0.312, 2.6, 0.22, 5.8], "800 to 900": [3.9, 0.19, 0.9, 0.13, 3.7], "900 to 1000": [1.4, 0.066, 0.1, 0.06, 1.4], "1000 to 1100": [0.1, 0.014, 0.0, 0.04, 0.1]}}, "dielectric_response": {"method": "Perturbation theory in r²SCAN+rVV10 by our DFT code, on a shifted 2×2×2 mesh, with the ions' part from the harmonic modes at Γ. One soft mode can dominate that part in a cell, so these are medians over every cell.", "known_error": "These weren't themselves checked against measurements. In 356 oxide cells both constants were a median 2% above those of a method in VASP, whose static constant erred by about 25% against measured oxides. That one was 1.6 to 1.8 times too high for five of nine films with much La or Zr, and only 0.4 to 0.6 of the four highest measured constants, those of Nb₂O₅, SrTa₂O₆, LaLuO₃ and a bismuth borate.", "electronic_dielectric_constant": 4.35, "static_dielectric_constant": 20.9, "mean_born_charges_e": {"Hf": 5.1, "O": -2.46, "Ta": 5.86, "Zr": 5.08}}, "run_times": ["r²SCAN+rVV10 relaxation, perturbation theory with a field and Allen–Feldman sums in our DFT code, 6 runs (102 atoms): 749 to 992 s each on 16 vCPUs (AMD EPYC)."]}